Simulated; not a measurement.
{"formula": "AgMn3O8", "space_group": "C2/m", "property": "magnetic ordering temperature, exchange couplings and magnons", "method": {"name": "r²SCAN linear response, with a classical Monte Carlo", "program": "The DFT code and UppASD 6.0.2"}, "notes": ["These values belong to the calculated collinear order, which may well not be the real one, and another order would have others.", "The spins are turned slightly, with all the electrons free to relax, and the energy is mapped on E = −Σ J e·e over pairs of unit vectors, so a positive J favours parallel spins.", "The response leaves out the U with which the crystal was relaxed.", "The model leaves out anisotropy, which can hold a collinear order against a small gain.", "The Curie–Weiss temperature is much rougher than an ordering temperature, and can have the wrong sign where couplings compete.", "A coupling's neighbours are the number of such pairs that an atom of its first site has, on average.", "An element's sites are numbered as they come in the structure.", "The remaining notes are on the crystal's structure and ground state.", "r²SCAN+U can choose the wrong magnetic order, or give one to a crystal that really has none."], "caution": "Some of these results are doubtful; see the notes after them.", "structure": {"cell": {"a": 8.058, "b": 5.51, "c": 6.746, "beta": 91.73}, "sites": [["Ag", "2a", 0, 0, 0], ["Mn", "2c", 0, 0, 0.5], ["Mn", "4i", 0.36, 0, 0.2759], ["O", "4i", 0.2314, 0, 0.4681], ["O", "4i", 0.2563, 0, 0.0643], ["O", "8j", 0.0254, 0.2405, 0.7065]], "relaxed_in": "r²SCAN+U (U = 1.7 eV on Mn)", "starting_structure": "a guess, made by putting other elements into another crystal's structure, and relaxing or resizing it with learned potentials"}, "values": {"curie_temperature_K": null, "mean_field_temperature_K": null, "curie_weiss_temperature_K": 48, "model_keeps_the_order": false, "magnon_bandwidth_meV": null, "mean_spins_with_what_they_induce_μB": {"Mn1": 3.18, "Mn2": 1.41}, "chief_couplings": [{"pair": "Mn1–Mn2", "distance_Å": 3.32, "neighbours": 2, "J_meV": -26.0}, {"pair": "Mn1–Mn2", "distance_Å": 3.32, "neighbours": 4, "J_meV": 23.7}, {"pair": "Mn1–Mn2", "distance_Å": 5.91, "neighbours": 2, "J_meV": 4.7}, {"pair": "Mn2–Mn2", "distance_Å": 3.72, "neighbours": 1, "J_meV": 3.0}, {"pair": "Mn2–Mn2", "distance_Å": 4.49, "neighbours": 2, "J_meV": -5.4}, {"pair": "Mn2–Mn2", "distance_Å": 4.88, "neighbours": 4, "J_meV": 2.3}, {"pair": "Mn2–Mn2", "distance_Å": 4.92, "neighbours": 2, "J_meV": 7.6}, {"pair": "Mn2–Mn2", "distance_Å": 6.8, "neighbours": 1, "J_meV": 21.6}, {"pair": "Mn1–Mn1", "distance_Å": 4.88, "neighbours": 4, "J_meV": -9.4}]}, "ground_state": {"method": "r²SCAN+U", "program": "dft", "energy_above_hull_meV_per_atom": 238, "magnetic_order": "ferrimagnetic", "kind_of_order_is_decided_in_this_method": false}, "notes_on_the_results": {"notes": ["An oxide or a halide without a gap is often a false metal, whose couplings can be far from the real crystal's.", "In this calculation it is a metal. The moments on Ag (0.24 μB) and O1 (0.14 μB) count as induced, and not as spins. Induced moments are by Hirshfeld's partitioning.", "All of one atom's couplings add up to: Mn1 +7.54, Mn2 +64.6 meV. The model fades them out between 12 and 24 Å, and each sum is of the faded ones, though the chief couplings are given whole.", "Cooled in UppASD, the model ends in another collinear order, 34 meV per spin below this order. That gain is 59.5% of the cooled state's energy. In that state the Mn1–Mn2 pairs at 3.32 Å that are parallel in this order have a mean cosine of +0.33, and the Mn2–Mn2 pairs at 6.80 Å that are parallel in this order have a mean cosine of −1.00.", "In a classical Monte Carlo (UppASD) the cooled state orders at 272 K, against 486 K in mean field. Since that state isn't the collinear order that was calculated, neither of its temperatures is given as a value. Couplings from small turns may not hold so far from the calculated order, so they suggest only that turning some spins would lower it. In one direction the order has next to no stiffness, so the Monte Carlo's figure depends much on the shape of the sample that was simulated, and isn't given as a value.", "The response is on a k-mesh of 600 points, with a smearing of 0.1 eV.", "A metal's distant couplings converge slowly. In our test on 142 metals of up to 16 atoms, by the force theorem, a k-mesh 1.5 times as fine, with the couplings faded out by 36 Å, changed the mean-field temperature by a median 1%. It changed those stiffnesses and magnon speeds that we would give as values by a median 3%, and one in ten by over 14%, and it reversed the order's stability against small turns in 9 of the metals.", "The remaining notes are on the crystal's structure and ground state.", "The magnetic order is undecided, since the lowest states are too close to rank with confidence.", "The gap depends on the order: in r²SCAN+U and on the same k-points, another state, with opposed spins and no net moment, has a gap of 0.21 eV.", "The crystal comes out as a metal with its U, which suits insulators: a U favours moments, and an order of charges or orbitals that would open a gap can be missed."]}, "run_times": {"this_property": ["r²SCAN single point (12 atoms, 100 k-points, spin-polarised, light settings): 23 s on 4 vCPUs (AMD EPYC).", "r²SCAN single point with exchange couplings (12 atoms, 600 k-points, spin-polarised): 10 min on 8 vCPUs (Intel Xeon).", "UppASD, classical Heisenberg Monte Carlo temperature scan with the model's ground state (3 spins and 1,732 couplings per cell, supercells of some thousands of spins): 13 min on 2 vCPUs (AMD EPYC).", "Together these used 1.8 vCPU-hours."]}}